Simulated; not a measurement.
{"formula": "MgFe2B4", "space_group": "Immm", "property": "magnetocrystalline anisotropy and orbital moments", "method": {"name": "r²SCAN with spin–orbit coupling, in the projected form, by second variation, summed by tetrahedra", "program": "dft", "known_error": "On 20 ferromagnetic metals in our tests, given their measured structures and orders, it had the measured easy direction for 16 and the anisotropy constant within a factor of two for 10, but another order can reverse its sign. r²SCAN has no unique form for spins that can tilt. On 60 random magnets with small cells, in the DFT code but with smearing, older PAW data and coarser k-meshes, the spin–orbit part in its multicollinear form, which we trust less, differed from the projected form's by a median of 21%, and had the other sign for 6. In the projected form, second variation came within 10% of self-consistent runs for 56 of the 58 of those that had both."}, "notes": ["The anisotropy is for 0 K, and includes the dipolar energy. We haven't tested the orbital moments against measurements.", "An element's sites are numbered as they come in the structure.", "The remaining notes are on the crystal's structure and ground state.", "r²SCAN puts the magnetic metals Cr, Fe and Co too low in energy beside many of their compounds, so one that has been made can seem unstable, most of all where that element is among its competing phases.", "r²SCAN can give a metal moments that are too large, or that the real one lacks, and can choose the wrong order."], "values": {"anisotropy_constant_MJ_per_m3": 0.7, "anisotropy_energy_meV_per_magnetic_atom": 0.13, "easy_axis": "b", "hard_axis": "c", "direction_is_clear_of_the_k_point_error": true, "orbital_moments_μB": {"spins along b": {"Fe": 0.047}, "spins along a": {"Fe": 0.037}}}, "structure": {"cell": {"a": 2.993, "b": 3.115, "c": 12.739}, "sites": [["Mg", "2a", 0, 0, 0], ["Fe", "4j", 0.5, 0, 0.1904], ["B", "4i", 0, 0, 0.4277], ["B", "4j", 0.5, 0, 0.3563]], "relaxed_in": "r²SCAN", "starting_structure": "a calculated one from the Alexandria database"}, "ground_state": {"method": "r²SCAN", "program": "dft", "energy_above_hull_meV_per_atom": 74, "magnetic_order": "antiferromagnetic"}, "notes_on_the_results": {"notes": ["In the calculated order, spins are parallel out to 4.32 Å, and opposed in all of the Fe–Fe pairs at 4.85 Å and in none at 4.99 Å. The real crystal's pattern can be another.", "Spin–orbit coupling is added to the collinear state by second variation. In r²SCAN the spin moments within atomic spheres are Fe ±2.09, B2 ±0.05 μB.", "The easiest direction is b. Spins along a cost 0.130 meV per magnetic atom more, and along c, the hardest, 0.416. The barrier between the first two is K = 0.70 MJ/m³, to within about 0.02 from the k-points and how they are summed.", "In meV per magnetic atom, the energy along a less that along b is made of +0.124 from spin–orbit coupling in second variation with smearing, +0.006 from removing the smearing and +0.000 from the dipolar fields between the atoms (without a sample's shape). Half the change in each element's spin–orbit energy is Mg +0.000, Fe +0.121, B +0.000. That splits what two elements cause together equally between them, and would add up to the first part if second order were exact.", "Orbital moments are means over a site's atoms, projected on orthogonalised (Löwdin) atomic orbitals, in second variation, and positive where parallel to the atom's spin.", "The dipolar part is summed over the spin density of the run without spin–orbit coupling. It leaves out each atom's field on itself, taking an atom to be all the points that lie nearest to it.", "In its projected form, r²SCAN sees the spin density only along the direction that is being tested, so a tilt of the spins away from that direction has no exchange field.", "The finest k-mesh has 2,880 points. The directions' energies are summed on it by tetrahedra, which have no smearing but converge more slowly with the k-mesh. The density, the spin and orbital moments and the elements' shares have a Gaussian smearing of 0.1 eV. The PAW data and the cutoff, of 561 eV, are the defaults of the DFT code."]}, "run_times": {"this_property": ["r²SCAN single point (14 atoms, 360 k-points, spin-polarised): 28 s on 4 vCPUs (Intel Xeon).", "NumPy and SciPy, dipolar sum over the spin density: 7 s on 4 vCPUs (Intel Xeon).", "r²SCAN single point with force-theorem magnetic anisotropy, continued from the converged state (14 atoms, 360 k-points, 2,880-point k-mesh for the non-self-consistent bands, spin-polarised): 6.5 min on 4 vCPUs (Intel Xeon).", "Together these used 28 vCPU-minutes."]}}